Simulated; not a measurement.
{"formula": "LuNb6Cl18", "space_group": "R-3", "property": "surface energy and band edges", "of": {"face": "(0 0 0 1)", "terminations": ["Lu, with 6 Cl at 1.44 Å beneath it as cut", "6 Cl, with 3 Nb at 1.55 Å beneath it as cut"]}, "method": {"name": "r²SCAN+rVV10 on a slab", "program": "dft"}, "notes": ["The cut breaks 4.1 Lu–Cl (2.59 Å) bonds per nm², for the two new faces together.", "The slab's two sides differ, so its energy and stress are their means, and any pair of numbers is in the order of the terminations.", "The slab is bare and stoichiometric. A learned potential (PET-OMat) chose its cut.", "The remaining notes are on the crystal's structure and ground state.", "r²SCAN+rVV10 can choose the wrong magnetic order, or give one to a crystal that really has none."], "caution": "Some of these results are doubtful; see the notes after them.", "structure": {"cell": {"a": 9.215, "c": 25.175}, "sites": [["Lu", "3a", 0, 0, 0], ["Nb", "18f", 0.0421, 0.202, 0.5479], ["Cl", "18f", 0.0338, 0.2452, 0.9411], ["Cl", "18f", 0.0484, 0.2341, 0.3892], ["Cl", "18f", 0.0533, 0.2462, 0.1674]], "relaxed_in": "r²SCAN+rVV10", "starting_structure": "a calculated one from the Materials Project", "slab": {"atoms": 75, "thickness_A": 25.2, "surface_cell": {"a": 9.21, "b": 9.21, "gamma": 120.0}}}, "values": {"mean_surface_energy_J_per_m2": null, "ionisation_energy_eV": null, "electron_affinity_eV": null}, "ground_state": {"method": "r²SCAN+rVV10", "program": "dft", "energy_above_hull_meV_per_atom": 0, "magnetic_order": "ferromagnetic", "kind_of_order_is_decided_in_this_method": false}, "notes_on_the_results": {"notes": ["As cut, the slab seems to have an electric field inside, from a polar cut or from charge that passes between its sides, and it wasn't relaxed. Another termination of this face needn't have one. Such a field tilts a slab's levels, and makes its energy depend on its thickness. So its figures are unreliable, and none is given as a value.", "The remaining notes are on the crystal's structure and ground state.", "In r²SCAN+rVV10, a gap as narrow as this crystal's is often half the real one, or less."], "on_the_method": {"known_error": "None applies, since it gives no value."}}, "run_times": {"this_property": ["The learned potential PET-OMat, first guess at the structure, which DFT may not use (25 atoms): 9 s on 4 vCPUs (AMD EPYC).", "The learned potential PET-OMat, screening and relaxations of candidate slabs, 5 runs: from 60 s (at most 96 atoms, 1 face) to 13 min (at most 200 atoms, 7 faces) on 16 vCPUs (AMD EPYC), summing to 22 min.", "r²SCAN+rVV10 relaxation in a fixed cell, 10 runs (spin-polarised, cell with vacuum): from 66 s (50 atoms, 9 k-points, 5 steps) to 12 min (75 atoms, 16 k-points, 6 steps) on 16 vCPUs (AMD EPYC), summing to 49 min.", "r²SCAN+rVV10 single point, 19 runs: from 27 s (50 atoms, 4 k-points, spin-polarised, cell with vacuum) to 15 min (75 atoms, 36 k-points, spin-polarised, cell with vacuum) on 16 vCPUs (AMD EPYC), summing to 66 min.", "r²SCAN+rVV10 single point (125 atoms, 24 k-points, spin-polarised, cell with vacuum): 7.0 min on 32 vCPUs (Intel Xeon).", "r²SCAN+rVV10 single point with band energies, 4 runs (spin-polarised): from 10 s (25 atoms, 16 k-points, bands at 1 k-point) to 19 min (75 atoms, 36 k-points, bands at 14 k-points, cell with vacuum) on 16 vCPUs (AMD EPYC), summing to 22 min.", "r²SCAN+rVV10 single point with band energies (125 atoms, 24 k-points, bands at 14 k-points, spin-polarised, cell with vacuum): 8.0 min on 32 vCPUs (Intel Xeon).", "HSE06 single point with band energies (25 atoms, 16 k-points, bands at 3 k-points, spin-polarised): 2.0 min on 16 vCPUs (AMD EPYC).", "PBEsol+U single point (25 atoms, 9 k-points, spin-polarised): 22 s on 4 vCPUs (AMD EPYC).", "HSE06 single point (25 atoms, 16 k-points, spin-polarised): 5.0 min on 16 vCPUs (AMD EPYC).", "HSE06 single point, 2 runs (50 atoms, cell with vacuum): 3.8 min (9 k-points) and 4.9 min (4 k-points, spin-polarised) on 16 vCPUs (AMD EPYC).", "HSE06 single point (75 atoms, 6 k-points, spin-polarised, cell with vacuum): 12 min on 32 vCPUs (Intel Xeon).", "Together these used 61 vCPU-hours.", "These runs were for 4 cuts of its faces together."]}}